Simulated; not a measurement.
{"formula": "Cs2Li3I5", "space_group": "C2/m", "property": "electric field gradients and quadrupole couplings", "method": {"name": "r²SCAN+rVV10", "program": "dft", "known_error": "In our tests on 74 crystals, 83 quadrupole couplings of various elements lay typically 10% from the measured ones, and within 25% four times in five, though small ones can be far off."}, "notes": ["The gradients are for atoms at rest. Vzz is the tensor's principal value of largest size. A coupling is the size of eQVzz/h, for the isotope's tabulated quadrupole moment Q (Stone, IAEA, INDC(NDS)-0833, 2021). A site's number counts its element's sites in the structure's order.", "Spin–orbit coupling is left out, which can move the gradients at and beside I. In our tests it moved some heavy elements' by next to nothing, and Bi's in Bi₂Se₃ by over half.", "The remaining notes are on the crystal's structure and ground state.", "The gap of a halide in r²SCAN+rVV10 is typically 25 to 35% too narrow, by our tests.", "With spin–orbit coupling a gap in r²SCAN+rVV10 is usually too narrow, so it needn't be nearer the real one than the gap without."], "caution": "Some of these results are doubtful; see the notes after them.", "values": {"sites": {"Cs": {"Vzz_1e21_V_per_m2": -3.47, "asymmetry": 0.77, "isotope": "133Cs", "quadrupole_coupling_size_MHz": 0.288, "highest_NQR_line_MHz": 0.058}, "Li1": {"Vzz_1e21_V_per_m2": 0.016, "asymmetry": 0.84, "isotope": "7Li", "quadrupole_coupling_size_MHz": 0.016, "highest_NQR_line_MHz": 0.009}, "Li2": {"Vzz_1e21_V_per_m2": 0.026, "asymmetry": 0.29, "isotope": "7Li", "quadrupole_coupling_size_MHz": 0.025, "highest_NQR_line_MHz": 0.013}, "I1": {"Vzz_1e21_V_per_m2": 10.7, "asymmetry": 0.65, "Vzz_axis": "towards a neighbouring Li", "isotope": "127I", "quadrupole_coupling_size_MHz": 178, "highest_NQR_line_MHz": 49.8}, "I2": {"Vzz_1e21_V_per_m2": -6.52, "asymmetry": 0.84, "Vzz_axis": "at 73° to its shortest bond (to Li)", "isotope": "127I", "quadrupole_coupling_size_MHz": 108, "highest_NQR_line_MHz": 29.4}, "I3": {"Vzz_1e21_V_per_m2": -4.14, "asymmetry": 0.26, "Vzz_axis": "at 65° to its shortest bond (to Li)", "isotope": "127I", "quadrupole_coupling_size_MHz": 68.9, "highest_NQR_line_MHz": 20.4}}}, "structure": {"cell": {"a": 16.652, "b": 4.653, "c": 10.834, "beta": 115.58}, "sites": [["Cs", "4i", 0.1841, 0, 0.7256], ["Li", "2a", 0, 0, 0], ["Li", "4i", 0.4489, 0, 0.7071], ["I", "2d", 0, 0.5, 0.5], ["I", "4i", 0.1418, 0, 0.3079], ["I", "4i", 0.3972, 0, 0.0588]], "relaxed_in": "r²SCAN+rVV10", "starting_structure": "a calculated one from the Materials Project"}, "ground_state": {"method": "r²SCAN+rVV10", "program": "dft", "energy_above_hull_meV_per_atom": 0, "magnetic_order": "none"}, "notes_on_the_results": {"notes": ["By Löwdin's projections, I1's p orbital along the axis of Vzz holds 1.85 electrons, and the two across it 1.82 each on average; I2's p orbital along the axis of Vzz holds 1.87 electrons, and the two across it 1.85 each on average; I3's p orbital along the axis of Vzz holds 1.85 electrons, and the two across it 1.85 each on average. These counts move charge from anions to cations, so they compare only between sites with like neighbours, and to about 0.03 electron. In our tests an imbalance of under 0.2 electron followed the gradient poorly.", "Where the asymmetry is near 1, Vzz's sign and axis say little."]}, "run_times": {"this_property": ["r²SCAN+rVV10 single point with electric field gradients (10 atoms, 108 k-points): 12 s on 16 vCPUs (AMD EPYC).", "r²SCAN+rVV10 single point (10 atoms, 108 k-points): 13 s on 16 vCPUs (AMD EPYC).", "Together these used 6.7 vCPU-minutes."]}}